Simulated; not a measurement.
{"material": "amorphous B₄₀Si₂₄Al₂₃Ti₁₃ oxide", "family": "silicate glasses and oxynitrides", "design": {"base": "B", "second": "Al", "second_percent": 23, "third": "Si", "third_percent": 24, "fourth": "Ti", "fourth_percent": 13, "nitrogen": 0}, "nominal_atomic_percent": {"Al": 8.57, "B": 14.9, "O": 62.76, "Si": 8.94, "Ti": 4.84}, "method": "One cell of this glass, which learned potentials quenched from the melt and DFT then relaxed. One cell's values scatter about the glass's. Springs kept the hot anions from pairing. So fast a quench leaves more disorder than a real glass has, and the composition may really crystallise or unmix. VASP then calculated the cells in r²SCAN+rVV10 at one k-point, without spin. A cell counts as relaxed if no force is over 0.15 eV/Å. A learned potential proposes how the ions follow a strain or a field, and directions in which it slides are pinned. That can leave one cell's modulus a fifth too high. The moduli are Voigt's averages, an upper bound. Neighbours are counted within 1.32 times the cation's usual distance to its three nearest anions, and their means are over the cations. The mean bond length averages each kind of bond's median. The formation energy is from the elements' crystals and molecules, whose runs had their own cutoff and k-meshes, with no correction. The electrons' responses are plain r²SCAN's. The spectrum is of independent electrons on a finer mesh, with the empty bands raised by HSE06's shift. Tauc's line is fitted where α is 30,000 to 100,000 per cm, and no gap is given where it ends well below the cells' lowest transitions. The index is at 633 nm, from ε∞ in a finite field, with that spectrum's dispersion.", "check_against_measurements": {"summary": "Against measurements on dense films and bulk glasses of oxides and oxynitrides, this method's mean error, and its root-mean-square error in a change, were: density 1% low and 5% (45 cases); Young's modulus 18% low and 21% (29 cases); index 1% high and 3% (34 cases); dielectric constant κ 3% low and 37% (76 cases); Tauc gap 13% low and 23% (31 cases, and 1 with no value). Over amorphous materials of all sorts, they were 1% high and 2% for 50 bond lengths, and 1% high and 13% for 53 coordination numbers. No formation energy or thermal conductivity was compared.", "properties": {"density": {"bar": "met", "least_change_taken_as_resolved": "12%"}, "Young's modulus": {"bar": "missed, with an error in a change of 21% (23% among films), against a bar of 11% and 64% for predicting no change", "least_change_taken_as_resolved": "26%"}, "refractive index": {"bar": "missed, with an error in a change of 4.1% among films, against a bar of 3.5% and 19% for predicting no change", "least_change_taken_as_resolved": "7%"}, "dielectric constant κ": {"bar": "missed, with an error in a change of 37% (45% among films), against a bar of 15% and 90% for predicting no change", "least_change_taken_as_resolved": "57%"}, "Tauc gap": {"bar": "missed, with an error in a change of 23%, against a bar of 9% and 39% for predicting no change", "least_change_taken_as_resolved": "26%"}, "mean bond length": {"bar": "missed, with an error in a change of 2.7% among films, against a bar of 2% and 22% for predicting no change", "least_change_taken_as_resolved": "4%"}, "mean coordination number": {"bar": "missed, with an error in a change of 13% (15% among films), against a bar of 10% and 69% for predicting no change", "least_change_taken_as_resolved": "17%"}}}, "atoms_in_the_cell": {"Al": 9, "B": 15, "O": 64, "Si": 9, "Ti": 5}, "density_g_per_cm3": 2.284, "youngs_modulus_gpa": 47.948, "mean_coordination": 3.868, "mean_bond_length_angstrom": 1.661, "formation_energy_ev_per_atom": -2.856, "static_dielectric_constant": 5.86, "refractive_index": 1.583, "tauc_gap_ev": 4.487, "bulk_modulus_gpa": 30.011, "shear_modulus_gpa": 19.432, "electronic_dielectric_constant": 2.449, "hse06_gap_between_levels_at_gamma_ev": 3.596, "failures": [], "structure_from_the_learned_potential": {"cubic_cell_side_angstrom": 11.159, "positions_angstrom": {"Al": [[8.061, 0.732, 10.481], [1.941, 10.956, 7.589], [0.571, 4.348, 7.95], [7.0, 1.574, 1.939], [6.028, 1.501, 6.561], [4.556, 6.296, 1.092], [9.651, 5.468, 2.223], [7.814, 6.78, 5.639], [8.878, 3.467, 0.657]], "B": [[7.346, 2.695, 4.35], [6.509, 6.658, 10.265], [2.18, 5.091, 1.987], [3.324, 8.258, 7.722], [10.017, 8.14, 6.99], [9.464, 4.887, 9.413], [5.583, 4.082, 7.245], [10.486, 0.125, 4.623], [2.354, 3.725, 9.676], [5.429, 1.125, 9.312], [9.055, 9.808, 10.391], [0.469, 3.26, 1.592], [4.32, 8.258, 2.947], [7.37, 10.113, 1.409], [6.773, 10.707, 5.594]], "O": [[6.762, 3.888, 4.01], [4.9, 3.076, 6.519], [2.201, 0.338, 0.159], [4.584, 7.97, 8.15], [5.105, 5.333, 7.367], [0.194, 0.136, 7.409], [6.804, 3.668, 7.798], [9.925, 4.436, 8.168], [9.244, 9.18, 7.372], [7.549, 7.005, 11.118], [7.717, 9.123, 2.225], [1.072, 7.462, 4.996], [1.788, 5.955, 2.989], [10.431, 3.979, 1.412], [4.562, 1.118, 10.371], [2.645, 7.169, 7.189], [1.186, 2.887, 7.149], [5.717, 0.322, 5.282], [0.254, 1.134, 4.676], [6.455, 7.366, 6.448], [0.171, 8.096, 7.357], [8.1, 4.582, 1.845], [9.339, 1.826, 7.633], [2.741, 9.466, 7.813], [7.712, 7.279, 3.993], [11.004, 10.496, 1.15], [2.64, 0.883, 6.363], [7.39, 9.741, 4.874], [3.081, 5.362, 1.063], [1.57, 3.837, 2.045], [9.223, 10.886, 9.524], [7.431, 2.402, 5.72], [1.25, 4.503, 9.524], [2.464, 1.002, 8.82], [0.641, 5.566, 6.645], [7.8, 1.801, 3.462], [6.755, 1.099, 9.504], [8.832, 4.0, 10.198], [0.795, 8.354, 2.602], [10.172, 5.493, 3.852], [9.504, 7.146, 6.195], [9.553, 0.236, 5.618], [7.317, 11.129, 6.88], [4.274, 7.913, 1.657], [6.789, 6.742, 8.921], [5.318, 6.266, 10.696], [5.434, 8.726, 3.575], [8.033, 10.237, 0.136], [3.213, 8.141, 3.773], [8.29, 5.072, 5.969], [9.858, 6.771, 1.148], [1.61, 10.969, 2.662], [0.361, 1.925, 1.318], [9.692, 6.186, 9.707], [4.975, 1.2, 8.013], [10.124, 3.398, 5.803], [8.35, 1.804, 0.67], [5.603, 5.572, 2.3], [3.255, 3.584, 8.653], [9.59, 8.609, 10.369], [6.071, 2.993, 1.624], [2.477, 2.84, 10.727], [6.518, 11.117, 1.63], [10.468, 10.204, 3.799]], "Si": [[5.682, 6.839, 7.734], [2.962, 1.345, 10.33], [7.026, 8.693, 3.665], [6.516, 4.314, 2.437], [1.193, 7.123, 6.551], [9.148, 7.13, 10.926], [1.781, 7.46, 3.539], [1.064, 0.478, 1.27], [0.366, 9.883, 2.61]], "Ti": [[11.08, 1.722, 6.394], [8.476, 3.369, 7.034], [9.146, 10.982, 7.375], [10.118, 5.228, 5.56], [3.25, 2.233, 7.349]]}}, "structure_relaxed_by_dft": {"cubic_cell_side_angstrom": 11.178, "positions_angstrom": {"Al": [[8.073, 0.735, 10.521], [1.965, 10.961, 7.611], [0.59, 4.373, 7.94], [7.065, 1.575, 1.998], [6.047, 1.5, 6.545], [4.579, 6.276, 1.093], [9.642, 5.487, 2.231], [7.808, 6.779, 5.676], [8.866, 3.488, 0.65]], "B": [[7.43, 2.729, 4.385], [6.542, 6.621, 10.283], [2.157, 5.114, 1.959], [3.316, 8.244, 7.742], [10.017, 8.16, 7.005], [9.501, 4.894, 9.44], [5.586, 4.063, 7.25], [10.455, 0.132, 4.643], [2.403, 3.766, 9.656], [5.456, 1.152, 9.319], [9.079, 9.829, 10.432], [0.439, 3.283, 1.573], [4.334, 8.248, 2.917], [7.406, 10.116, 1.445], [6.786, 10.722, 5.564]], "O": [[6.845, 3.926, 4.046], [4.914, 3.065, 6.497], [2.214, 0.377, 0.162], [4.561, 7.912, 8.202], [5.12, 5.32, 7.365], [0.222, 0.154, 7.439], [6.796, 3.635, 7.832], [9.974, 4.432, 8.201], [9.258, 9.203, 7.424], [7.585, 7.001, 11.121], [7.726, 9.085, 2.227], [1.06, 7.485, 4.966], [1.708, 5.997, 2.926], [10.418, 4.005, 1.408], [4.582, 1.172, 10.378], [2.637, 7.179, 7.148], [1.201, 2.894, 7.168], [5.76, 0.353, 5.23], [0.198, 1.148, 4.72], [6.446, 7.377, 6.473], [0.166, 8.109, 7.334], [8.094, 4.61, 1.832], [9.364, 1.816, 7.677], [2.75, 9.461, 7.838], [7.716, 7.249, 4.02], [11.013, 10.542, 1.109], [2.683, 0.855, 6.38], [7.401, 9.739, 4.86], [3.09, 5.374, 1.062], [1.549, 3.855, 2.019], [9.24, 10.912, 9.561], [7.473, 2.418, 5.757], [1.333, 4.586, 9.473], [2.491, 1.004, 8.826], [0.612, 5.582, 6.629], [7.909, 1.846, 3.492], [6.785, 1.102, 9.523], [8.837, 4.004, 10.205], [0.767, 8.422, 2.588], [10.132, 5.48, 3.872], [9.489, 7.164, 6.217], [9.545, 0.177, 5.666], [7.302, 11.14, 6.877], [4.324, 7.908, 1.622], [6.803, 6.709, 8.931], [5.365, 6.201, 10.732], [5.442, 8.687, 3.585], [8.063, 10.265, 0.166], [3.195, 8.145, 3.708], [8.286, 5.077, 6.057], [9.877, 6.793, 1.167], [1.559, 11.044, 2.666], [0.327, 1.952, 1.279], [9.742, 6.19, 9.743], [5.011, 1.206, 8.012], [10.123, 3.4, 5.849], [8.36, 1.818, 0.683], [5.591, 5.562, 2.335], [3.322, 3.569, 8.648], [9.609, 8.627, 10.401], [6.096, 2.971, 1.709], [2.471, 2.87, 10.708], [6.588, 11.137, 1.711], [10.425, 10.271, 3.762]], "Si": [[5.683, 6.822, 7.755], [2.976, 1.373, 10.337], [7.035, 8.664, 3.671], [6.535, 4.324, 2.474], [1.181, 7.137, 6.518], [9.185, 7.142, 10.953], [1.746, 7.497, 3.495], [1.05, 0.513, 1.248], [0.321, 9.948, 2.591]], "Ti": [[11.093, 1.725, 6.453], [8.481, 3.372, 7.109], [9.116, 11.0, 7.411], [10.102, 5.216, 5.581], [3.27, 2.227, 7.343]]}}, "run_times": ["melt and quench on the learned potential PET-MAD-S 1.6 (with VASP's single points, to correct its pressure), 6 runs (102 atoms): 3,204 to 7,230 s each on 4 vCPUs (AMD EPYC, Intel Xeon).", "r²SCAN+rVV10 relaxation in VASP, 6 runs (102 atoms): 280 to 1,115 s each on 16 vCPUs (AMD EPYC, Intel Xeon).", "r²SCAN response to a field in VASP, 4 runs (102 atoms): 930 to 2,003 s each on 16 vCPUs (AMD EPYC, Intel Xeon).", "r²SCAN response to a field in VASP (again, by damped steps, as the Born charges had missed their sum rule), 3 runs (102 atoms): 2,031 to 2,158 s each on 16 vCPUs (AMD EPYC).", "r²SCAN+rVV10 force constants in VASP, 4 runs (102 atoms): 537 to 1,519 s each on 16 vCPUs (AMD EPYC, Intel Xeon).", "r²SCAN+rVV10 elastic constants in VASP, 6 runs (102 atoms): 809 to 1,498 s each on 16 vCPUs (AMD EPYC, Intel Xeon).", "HSE06 levels in VASP, 4 runs (102 atoms): 184 to 248 s each on 16 vCPUs (AMD EPYC, Intel Xeon).", "r²SCAN optical spectrum in VASP, 4 runs (102 atoms): 526 to 724 s each on 16 vCPUs (AMD EPYC, Intel Xeon)."]}